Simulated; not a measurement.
{"formula": "Ca5(AsO4)3F", "space_group": "P-1", "property": "spin–orbit splittings at the band edges", "method": {"name": "r²SCAN with spin–orbit coupling", "program": "dft", "known_error": "In our tests on 11 semiconductors with no atom heavier than tellurium, r²SCAN's split-off energies were typically 5% under the measured ones (in Carrier and Wei, arXiv:cond-mat/0403409), while its gaps are usually too narrow, and its spin splittings have had only one test against measurement (Sakano et al., arXiv:1205.3005)."}, "notes": ["The bands, and so the gap, were made self-consistent with spin–orbit coupling, with no atom moved.", "The crystal has an inversion, which with time reversal keeps every level twofold, so no band's spins are split.", "Coordinates of k are in the reciprocal axes of the conventional cell.", "The remaining notes are on the crystal's structure and ground state.", "The gap in r²SCAN is typically 20 to 30% too narrow, by our tests."], "values": {"r²SCAN_gap_without_the_coupling_eV": 5.06, "r²SCAN_gap_with_the_coupling_eV": 5.06, "valence_top_at": "zone-boundary point k = (0.5, 0.5, 0.5)", "conduction_bottom_at": "Γ", "valence_spin_splitting_meV": 0, "valence_spin_splitting_coefficient_α_eV_Å": 0, "conduction_spin_splitting_meV": 0, "conduction_spin_splitting_coefficient_α_eV_Å": 0}, "structure": {"cell": {"a": 6.98, "b": 9.558, "c": 9.653, "alpha": 60.55, "beta": 88.09, "gamma": 89}, "sites": [["Ca", "2i", 0.0022, 0.311, 0.3455], ["Ca", "2i", 0.2328, 0.749, 0.2477], ["Ca", "2i", 0.2442, 0.0077, 0.7556], ["Ca", "2i", 0.2665, 0.228, 1.006], ["Ca", "2i", 0.4958, 0.3563, 0.3006], ["As", "2i", 0.2258, 0.6283, 0.9735], ["As", "2i", 0.2631, 0.3891, 0.6303], ["As", "2i", 0.2632, 0.9737, 0.3959], ["O", "2i", 0.0509, 0.7679, 0.8981], ["O", "2i", 0.0515, 0.903, 0.3746], ["O", "2i", 0.0981, 0.2774, 0.7727], ["O", "2i", 0.2188, 0.5186, 0.879], ["O", "2i", 0.2161, 0.5191, 0.1737], ["O", "2i", 0.2116, 0.5877, 0.5324], ["O", "2i", 0.2575, 0.1745, 0.3125], ["O", "2i", 0.2789, 0.3125, 0.5065], ["O", "2i", 0.2956, 0.8757, 0.595], ["O", "2i", 0.4271, 0.9248, 0.2954], ["O", "2i", 0.4364, 0.7278, 0.9141], ["O", "2i", 0.4625, 0.3695, 0.7343], ["F", "2i", 0.2556, 0.9821, 0.0063]], "relaxed_in": "r²SCAN", "starting_structure": "a measured one from the Crystallography Open Database"}, "ground_state": {"method": "r²SCAN", "program": "dft", "energy_above_hull_meV_per_atom": 0, "magnetic_order": "none"}, "notes_on_the_results": {"notes": ["Without the coupling, neither edge is a threefold level that lies clear of the other bands, so no split-off energy is given."]}, "run_times": {"this_property": ["r²SCAN+SOC single point with band energies (42 atoms, 24 k-points, with a search for the band edges over many further k-points): 56 s on 16 vCPUs (AMD EPYC)."]}}